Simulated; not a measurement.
{"formula": "TaWTeSe3", "space_group": "Pm", "property": "relaxed structure and formation energy", "method": {"name": "r²SCAN+rVV10", "program": "our DFT code", "known_error": "On layered crystals in our tests, it missed measured formation enthalpies by 0.08 eV per atom and volumes by 1.9% on average. Its competing phases and elements may have used any of our builds. Put on one zero, their energies agreed within 0.13 meV per atom in nine of ten, but about one magnetic run in fifty ended in another state."}, "notes": ["A learned potential took the relaxation's first steps, and DFT finished it. No distortion of lower symmetry was looked for, except any that an order of spins or orbitals brings, so the crystal may be unstable against one.", "The values with spin–orbit coupling rest on a further run, with no atom moved and the spins started along c. All the others leave it out. In our tests on six compounds, our DFT code and VASP differed by 0.01 eV per atom on average in the coupling's effect on the formation energy.", "The hull is built from a list of measured and predicted phases of these elements, in the same method. Most of those were relaxed by a learned potential and then loosely by DFT, which in a few left the potential's cell as it was.", "In our tests the cohesive energies of 22 transition metals missed by 0.4 eV per atom on average, and a compound carries its elements' errors in proportion.", "A label such as Se1 counts that element's sites, in the structure's order.", "The formation energy is relative to bcc Ta, bcc W, trigonal Te and trigonal Se.", "Our list of phases has no other structure of this formula, so none was compared.", "Its gap is called direct or indirect in the zone of the magnetic cell, which is twice as large as the crystal's primitive cell and folds its bands.", "Its two gaps alone don't show whether spin–orbit coupling has inverted the bands.", "With spin–orbit coupling a gap in r²SCAN+rVV10 is usually too narrow, unless the bands are inverted, so it needn't be nearer the real one than the gap without.", "r²SCAN+rVV10 can choose the wrong magnetic order, or give one to a crystal that really has none."], "caution": "Some of these results are doubtful; see the notes after them.", "values": {"formation_energy_eV_per_atom": -0.63, "energy_above_hull_meV_per_atom": 21, "cohesive_energy_eV_per_atom": 5.19, "band_gap_eV": 0.17, "gap_is_direct": false, "least_direct_gap_eV": 0.31, "density_g_per_cm3": 8.87, "volume_Å3_per_atom": 22.75, "magnetic_order": "antiferromagnetic", "kind_of_order_is_decided_in_this_method": true, "net_moment_μB_per_formula_unit": 0.0, "formation_energy_with_spin_orbit_eV_per_atom": -0.62, "band_gap_with_spin_orbit_eV": 0.07, "dimensions_of_bonding": 2, "is_polar": true, "nearest_neighbours_Å": {"W–Se": 2.53, "Ta–Se": 2.57, "W–Te": 2.73}, "neighbours": {"Ta": "5 Se (2 at 2.57, 2 at 2.58 and 1 at 2.61 Å), 1 Te at 2.79 Å, 4 W (2 at 3.29 and 2 at 3.60 Å) and 2 Ta at 3.44 Å [TaSe₅Te trigonal prism]", "W": "4 Se (1 at 2.53, 1 at 2.54 and 2 at 2.56 Å), 2 Te at 2.73 Å, 4 Ta (2 at 3.29 and 2 at 3.60 Å) and 2 W at 3.44 Å [WSe₄Te₂ trigonal prism]", "Te": "2 W at 2.73 Å and 1 Ta at 2.79 Å", "Se1": "2 W at 2.56 Å and 1 Ta at 2.61 Å", "Se2": "1 W at 2.54 Å and 2 Ta at 2.57 Å", "Se3": "1 W at 2.53 Å and 2 Ta at 2.58 Å"}, "lowest_mixture_of_other_formulas": [{"formula": "TaWSe4", "space_group": "Pm", "share_of_atoms": 0.5, "formation_energy_eV_per_atom": -0.776, "structure_is_from": "our own calculations"}, {"formula": "TaSe2", "space_group": "P6_3/mmc", "share_of_atoms": 0.25, "formation_energy_eV_per_atom": -0.938, "structure_is_from": "the Materials Project"}, {"formula": "WTe2", "space_group": "Pmn2_1", "share_of_atoms": 0.25, "formation_energy_eV_per_atom": -0.115, "structure_is_from": "the Materials Project"}], "energy_above_that_mixture_meV_per_atom": 21}, "structure": {"cell": {"a": 5.967, "b": 3.442, "c": 6.929, "beta": 106.43}, "sites": [["Ta", "1a", 0, 0, 0], ["W", "1b", 0.471, 0.5, 0.001], ["Te", "1a", 0.7391, 0, 0.2766], ["Se", "1a", 0.5726, 0, 0.7658], ["Se", "1b", 0.0696, 0.5, 0.7468], ["Se", "1b", 0.2362, 0.5, 0.2541]], "relaxed_in": "r²SCAN+rVV10", "before_relaxation": {"source": "a calculated one, made by putting other elements into a structure from the Materials Project or the Crystallography Open Database and relaxing it with the learned potential PET-OMat", "space_group": "Pm", "cell": {"a": 6.001, "b": 3.458, "c": 7.577, "beta": 105.28}, "sites": [["Ta", "1a", 0, 0, 0], ["W", "1b", 0.4868, 0.5, 0.003], ["Te", "1a", 0.7442, 0, 0.2591], ["Se", "1a", 0.5848, 0, 0.7839], ["Se", "1b", 0.087, 0.5, 0.7709], ["Se", "1b", 0.237, 0.5, 0.2291]]}}, "notes_on_the_results": {"notes": ["Through its 1 Te and 5 Se, Ta shares edges with 2 Ta and 4 W. Through its 2 Te and 4 Se, W shares edges with 4 Ta and 2 W.", "The strongest bonds, judged by their lengths, form layers, and the shortest contact between those is Te–Se at 3.72 Å.", "In r²SCAN+rVV10, a gap as narrow as this crystal's is often half the real one, or less."]}, "run_times": {"relaxation_and_ground_state": ["Our DFT code, r²SCAN+rVV10 single point, 11 runs (6 atoms): from 13 s (240 k-points, light settings) to 33 s (240 k-points, spin-polarised, light settings) on 4 vCPUs (AMD EPYC), summing to 3.9 min.", "Our DFT code, r²SCAN+rVV10 single point, 11 runs (spin-polarised, light settings): from 13 s (12 atoms, 5×5×5 k-mesh) to 53 s (12 atoms, 120 k-points) on 16 vCPUs (AMD EPYC), summing to 4.0 min.", "Our DFT code, r²SCAN+rVV10 relaxation, 5 runs: from 18 s (6 atoms, 270 k-points, 8 steps) to 82 s (12 atoms, 7×7×7 k-mesh, spin-polarised, 4 steps) on 16 vCPUs (AMD EPYC), summing to 3.5 min.", "Our DFT code, r²SCAN+rVV10 single point with band energies, 2 runs (12 atoms, 7×7×7 k-mesh, spin-polarised): 68 s (bands at 98 k-points) and 99 s (bands at 140 k-points) on 16 vCPUs (AMD EPYC).", "Our DFT code, r²SCAN+rVV10 single point with band energies, 4 runs (12 atoms, spin-polarised): from 15 s (48 k-points, bands at 13 k-points) to 57 s (7×7×7 k-mesh, bands at 75 k-points) on 16 vCPUs (AMD EPYC), summing to 2.8 min.", "Our DFT code, r²SCAN+rVV10+SOC single point with band energies, 2 runs (12 atoms, 48 k-points): 30 s (bands at 13 k-points) and 47 s (with a search for the band edges over many further k-points) on 16 vCPUs (AMD EPYC).", "Together these used 4.1 vCPU-hours."]}}